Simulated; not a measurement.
{"formula": "CuSnIrS4", "space_group": "Imma", "property": "lattice thermal conductivity", "of": {"temperature_K": 300}, "method": {"name": "the phonons' Boltzmann equation with three-phonon, four-phonon and isotope scattering, and wave-like tunnelling between branches, on forces from r²SCAN", "program": "The DFT code, phono3py 4.13 and FourPhonon 1.3, with our own scripts for the force constants", "known_error": "In our test of r²SCAN near 300 K on 44 crystals that are bonded in three dimensions, it lay typically 13% above single crystals' measured values and 50% above polycrystals', and one in ten was off by a factor of 2."}, "notes": ["The crystal is taken as perfectly ordered, and any mixing of its elements on one kind of site, as in a solid solution, would usually lower the conductivity, and greatly if their masses differ widely.", "The conductivity is a mean over directions, for the perfect lattice as it is at 0 K, whether or not that survives to this temperature.", "The force constants were fitted to the forces in 100 randomly displaced supercells, with Born charges found by perturbation theory with r²SCAN.", "The strongest bonds set the cubic forces' share, which says little of a loosely held atom.", "The carriers' medians are weighted by the heat that each mode carries, and that of the free path needn't be the product of the other two. These medians follow whichever modes still carry the heat, so more scattering can raise them.", "Branches are counted from the lowest at each wavevector.", "The phonons' mesh has 490 wavevectors, and a listed mode's share of the heat is that of all its equivalent wavevectors together. The modes nearest Γ also stand for the longer waves that the mesh misses, so their shares, and those of the lowest frequencies, depend on the mesh.", "Tunnelling between branches is in the conductivity, and is left out of the shares of the heat and of the medians.", "An element's sites are numbered in the order in which the structure lists them.", "Wavevectors q are in the reciprocal axes of the conventional cell.", "The values leave out spin–orbit coupling.", "The remaining notes are on the crystal's structure and ground state.", "r²SCAN puts Cu's and Ag's filled d levels too high, so such a compound's gap is typically 0.6 to 1.1 eV too narrow, and can close."], "values": {"conductivity_W_per_m_K": 7.2, "conductivity_by_axis_W_per_m_K": {"a": 6.6, "b": 8.2, "c": 6.9}, "isotopically_pure_conductivity_W_per_m_K": 7.3, "conductivity_in_100_nm_grains_W_per_m_K": 3.8, "conductivity_by_axis_within_one_100_nm_grain_W_per_m_K": {"a": 3.5, "b": 4.5, "c": 3.5}, "frequency_below_which_heat_is_carried_in_100_nm_grains_cm-1": {"50%": 61, "90%": 150}, "percent_of_heat_by_the_lowest_three_branches_in_100_nm_grains": 70, "lattice_thermal_diffusivity_mm2_per_s": 3.7, "isochoric_heat_capacity_MJ_per_m3_K": 1.96, "heat_carriers": {"median_free_path_nm": 82, "median_speed_km_per_s": 2.5, "median_lifetime_ps": 29, "percent_of_heat_capacity_that_carries_half_the_heat": 0.79}, "frequency_below_which_heat_is_carried_cm-1": {"50%": 45, "90%": 123}, "percent_of_heat_by_frequency_cm-1": {"0 to 20": 12, "20 to 40": 27, "40 to 60": 29, "60 to 80": 16, "80 to 100": 2, "100 to 120": 4, "120 to 140": 5, "140 to 160": 1, "over 160": 5}, "percent_of_heat_by_branch": {"1": 33, "2": 36, "3": 15, "4": 1, "5": 0, "6": 1, "7 to 42": 15}, "modes_that_carry_the_most_heat": [{"branch": 1, "at": "q = (1/7, 0, 0)", "equivalent_wavevectors": 2, "frequency_cm-1": 17, "speed_km_per_s": 2.5, "lifetime_ps": 380, "percent_of_heat": 4.2}, {"branch": 2, "at": "q = (0, 1/7, 1/5)", "equivalent_wavevectors": 4, "frequency_cm-1": 26, "speed_km_per_s": 2.8, "lifetime_ps": 160, "percent_of_heat": 3.4}, {"branch": 2, "at": "q = (1/7, 0, 1/5)", "equivalent_wavevectors": 4, "frequency_cm-1": 26, "speed_km_per_s": 2.6, "lifetime_ps": 120, "percent_of_heat": 2.5}, {"branch": 2, "at": "q = (0, 0, 1/5)", "equivalent_wavevectors": 2, "frequency_cm-1": 20, "speed_km_per_s": 3.0, "lifetime_ps": 160, "percent_of_heat": 2.4}, {"branch": 1, "at": "q = (0, 1/7, 0)", "equivalent_wavevectors": 2, "frequency_cm-1": 17, "speed_km_per_s": 2.5, "lifetime_ps": 220, "percent_of_heat": 2.4}, {"branch": 1, "at": "q = (1/7, 1/7, 1/5)", "equivalent_wavevectors": 8, "frequency_cm-1": 30, "speed_km_per_s": 2.7, "lifetime_ps": 58, "percent_of_heat": 2.1}, {"branch": 2, "at": "q = (1/7, 1/7, 1/5)", "equivalent_wavevectors": 8, "frequency_cm-1": 34, "speed_km_per_s": 2.9, "lifetime_ps": 49, "percent_of_heat": 2.1}, {"branch": 2, "at": "q = (0, 1/7, 0)", "equivalent_wavevectors": 2, "frequency_cm-1": 20, "speed_km_per_s": 3.0, "lifetime_ps": 120, "percent_of_heat": 1.9}], "heat_capacity_weighted_anharmonic_linewidth_percent_of_frequency": 1.2, "cubic_forces_at_classical_thermal_displacements_percent_of_harmonic": 15, "four_phonon_percent_of_heat_carrying_phonons_scattering": 13, "tunnelling_percent_of_conductivity": 3}, "structure": {"cell": {"a": 7.199, "b": 7.225, "c": 10.12}, "sites": [["Cu", "4e", 0, 0.25, 0.6223], ["Sn", "4c", 0.25, 0.25, 0.25], ["Ir", "4a", 0, 0, 0], ["S", "8h", 0, 0.0011, 0.7647], ["S", "8i", 0.2207, 0.25, 0.0003]], "relaxed_in": "r²SCAN", "starting_structure": "a calculated one from the Alexandria database"}, "ground_state": {"method": "r²SCAN", "program": "dft", "energy_above_hull_meV_per_atom": 0, "magnetic_order": "none"}, "notes_on_the_results": {"notes": ["The conductivity would be 23% higher without four-phonon scattering, and unchanged in the relaxation-time approximation.", "Our own correction for the longest sound waves, which phono3py's mesh samples poorly, gives 15% of the conductivity.", "The grains' walls are taken to scatter every phonon. The conductivity in grains includes 0.20 W/(m K) of tunnelling, which was calculated again with the walls' scattering added to the modes' widths. The values by axis within one grain include tunnelling.", "By the fitted force constants, the lowest optical mode at Γ is 79 cm⁻¹, with 75% of its kinetic energy on Sn, 13% on S (11% on S1) and 12% on Ir; and the lowest mode of the waves that double the cell, at q = (0, 1/2, 1/2), is 56 cm⁻¹, moving the atoms mostly along a, with 56% of its kinetic energy on Sn, 21% on S (16% on S1), 12% on Ir and 12% on Cu. A mode can be low because its atoms are heavy, so these shares needn't show which atom is held most loosely.", "A separate calculation of its harmonic spectrum, by frozen waves, found no imaginary mode at its own wavevectors."]}, "run_times": {"this_property": ["Drawing of randomly displaced supercells: 1 s on 4 vCPUs (AMD EPYC).", "r²SCAN single point, 104 runs: from 8 s (42 atoms, 9 k-points) to 34 s (70 atoms, 16 k-points) on 16 vCPUs (AMD EPYC), summing to 29 min.", "r²SCAN DFPT permittivity and Born charges with their ground state (14 atoms, 108 k-points, further k-points of its own for the field's response): 48 s on 16 vCPUs (AMD EPYC).", "phono3py and FourPhonon, phonon Boltzmann transport with three-phonon scattering and randomly sampled four-phonon processes, after a fit of force constants to given forces (14 atoms, 490 three-phonon q-points): 3.4 min on 16 vCPUs (Intel Xeon).", "Together these used 8.9 vCPU-hours."]}}